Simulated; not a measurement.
{"formula": "V4CrAl", "space_group": "C2/m", "property": "relaxed structure and formation energy", "method": {"name": "r²SCAN", "program": "dft", "known_error": "On magnetic metals in our tests, it missed measured formation enthalpies by 0.08 eV per atom and volumes by 2% on average. Its competing phases and elements may have used any of our builds. Put on one zero, their energies agreed within 0.13 meV per atom in nine of ten, but about one magnetic run in fifty ended in another state."}, "notes": ["A learned potential took the relaxation's first steps, and DFT finished it. No distortion of lower symmetry was looked for, except any that an order of spins or orbitals brings, so the crystal may be unstable against one.", "The hull is built from a list of measured and predicted phases of these elements, in the same method. Most of those were relaxed by a learned potential and then loosely by DFT, which in a few left the potential's cell as it was.", "In our tests the cohesive energies of 22 transition metals missed by 0.4 eV per atom on average, and a compound carries its elements' errors in proportion.", "The states at the Fermi level are averaged over about 0.1 eV.", "A label such as V1 counts that element's sites, in the structure's order.", "The formation energy is relative to bcc V, antiferromagnetic bcc Cr and fcc Al.", "Our list of phases has no other structure of this formula, so none was compared.", "r²SCAN puts the magnetic metals Cr, Fe and Co too low in energy beside many of their compounds, so one that has been made can seem unstable, most of all where that element is among its competing phases. In our tests, the formation energies of CoSb, Co₂P, Zr₂Co, HfCo₂, FeGe, FeSi and Cr₃Si lay about 0.1 to 0.2 eV per atom above measured ones, but those of Pt's alloys with Cr or Fe (CrPt₃, FePt, FePt₃ and Fe₃Pt) lay about as far below.", "r²SCAN can give a metal moments that are too large, or that the real one lacks, and can choose the wrong order."], "structure": {"cell": {"a": 8.978, "b": 4.234, "c": 5.231, "beta": 124.66}, "sites": [["V", "4i", 0.3244, 0, 0.1521], ["V", "4i", 0.3424, 0, 0.6593], ["Cr", "2a", 0, 0, 0], ["Al", "2c", 0, 0, 0.5]], "relaxed_in": "r²SCAN", "before_relaxation": {"source": "a calculated one from the Alexandria database", "space_group": "C2/m", "cell": {"a": 8.918, "b": 4.257, "c": 5.168, "beta": 125.19}, "sites": [["V", "4i", 0.3164, 0, 0.1442], ["V", "4i", 0.3451, 0, 0.6692], ["Cr", "2a", 0, 0, 0], ["Al", "2c", 0, 0, 0.5]]}}, "values": {"formation_energy_eV_per_atom": -0.078, "energy_above_hull_meV_per_atom": 107, "cohesive_energy_eV_per_atom": 4.37, "band_gap_eV": 0.0, "states_at_fermi_level_per_eV_per_atom": 0.72, "unenhanced_sommerfeld_coefficient_mJ_per_K2_per_mol_of_atoms": 1.7, "density_g_per_cm3": 5.74, "volume_Å3_per_atom": 13.63, "magnetic_order": "antiferromagnetic", "kind_of_order_is_decided_in_this_method": true, "net_moment_μB_per_formula_unit": 0.0, "dimensions_of_bonding": 3, "is_polar": false, "nearest_neighbours_Å": {"V–V": 2.53, "V–Cr": 2.55, "Cr–Al": 2.62}, "neighbours": {"V1": "8 V (5 at 2.53 to 2.67 and 3 at 3.06 to 3.18 Å), 3 Cr (1 at 2.55 and 2 at 3.00 Å) and 3 Al (2 at 2.65 and 1 at 2.97 Å)", "V2": "8 V (5 at 2.56 to 2.67 and 3 at 3.04 to 3.06 Å), 3 Cr (2 at 2.61 and 1 at 3.05 Å) and 3 Al (1 at 2.69 and 2 at 2.92 Å)", "Cr": "12 V (6 at 2.55 to 2.61 and 6 at 3.00 to 3.05 Å) and 2 Al at 2.62 Å", "Al": "2 Cr at 2.62 Å and 12 V at 2.65 to 2.97 Å"}, "lowest_mixture_of_other_formulas": [{"formula": "V3Al", "space_group": "Fm-3m", "share_of_atoms": 0.667, "formation_energy_eV_per_atom": -0.278, "structure_is_from": "our own calculations"}, {"formula": "Cr", "share_of_atoms": 0.167}, {"formula": "V", "share_of_atoms": 0.167}], "energy_above_that_mixture_meV_per_atom": 107}, "run_times": {"relaxation_and_ground_state": ["The learned potential PET-OMat, first guess at the structure, which DFT may not use (6 atoms): 7 s on 4 vCPUs (AMD EPYC).", "r²SCAN single point, 2 runs (6 atoms, spin-polarised): 1.9 min (135 k-points) and 4.5 min (384 k-points, light settings) on 4 vCPUs.", "r²SCAN relaxation, 4 runs (spin-polarised): from 18 s (6 atoms, 480 k-points, 9 steps) to 25 s (6 atoms, 525 k-points, 9 steps) on 16 vCPUs, summing to 90 s.", "r²SCAN single point, 17 runs (6 atoms, light settings): from 7 s (400 k-points) to 48 s (400 k-points, spin-polarised) on 4 vCPUs, summing to 6.3 min.", "r²SCAN single point, 23 runs (spin-polarised): from 7 s (12 atoms, 200 k-points, light settings) to 21 s (12 atoms, 576 k-points) on 16 vCPUs, summing to 4.7 min.", "r²SCAN single point with band energies (12 atoms, 576 k-points, bands at 432 k-points, spin-polarised): 40 s on 16 vCPUs (AMD EPYC).", "Together these used 2.7 vCPU-hours."]}}